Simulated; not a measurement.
{"formula": "Ba(NH3)(BH4)2", "space_group": "Pnma", "property": "dielectric response", "method": {"name": "r²SCAN perturbation theory, at 0 K", "program": "dft"}, "notes": ["Harmonic stretches of bonds to H lie several per cent above the real ones.", "Any group that turns in the real crystal, and would add to the static permittivity, is held here in one orientation.", "The indices and the reflectance, at normal incidence, hold well below the gap and above the vibrations, and the polarisability is by Clausius and Mossotti's relation. A single permittivity is a mean over directions, and the single index and the reflectance follow from the mean electronic permittivity. The principal indices are listed lowest first, and the birefringence is their spread.", "Tensors have x along a and y in the plane of a and b, and a Born tensor is that of the atom at its site's listed position, with a row for each direction of the field. An element's sites are numbered in the structure's order.", "The listed frequencies are harmonic, at Γ and transverse, with each degenerate set given once. Stability away from Γ wasn't calculated.", "The remaining notes are on the crystal's structure and ground state.", "The gap in r²SCAN is typically 20 to 30% too narrow, by our tests."], "caution": "The crystal's structure or ground state is in some doubt; see the notes after the results.", "structure": {"cell": {"a": 12.733, "b": 5.007, "c": 9.178}, "sites": [["Ba", "4c", 0.1598, 0.25, 0.073], ["B", "4c", 0.228, 0.25, 0.3921], ["B", "4c", 0.4737, 0.25, 0.6603], ["N", "4c", 0.3813, 0.25, 0.0568], ["H", "4c", 0.1334, 0.25, 0.3718], ["H", "4c", 0.244, 0.25, 0.5233], ["H", "4c", 0.3921, 0.25, 0.7296], ["H", "4c", 0.4032, 0.25, 0.9504], ["H", "4c", 0.4503, 0.25, 0.5306], ["H", "8d", 0.0248, 0.0498, 0.8136], ["H", "8d", 0.0852, 0.5877, 0.6039], ["H", "8d", 0.2328, 0.5518, 0.835]], "relaxed_in": "r²SCAN", "starting_structure": "a measured one from the Crystallography Open Database"}, "values": {"static_permittivity": 6.01, "electronic_permittivity": 2.63, "ionic_permittivity": 3.38, "refractive_index": 1.62, "principal_refractive_indices": [1.613, 1.626, 1.626], "birefringence": 0.013, "reflectance_below_the_gap": 0.056, "electronic_polarisability_Å3_per_formula_unit": 12.3, "static_permittivity_tensor": [[6.32, 0, 0], [0, 6.23, 0], [0, 0, 5.48]], "electronic_permittivity_tensor": [[2.64, 0, 0], [0, 2.64, 0], [0, 0, 2.6]], "born_charges_e": [{"site": "Ba", "mean": 2.5, "tensor": [[2.59, 0, 0.12], [0, 2.59, 0], [0.04, 0, 2.33]]}, {"site": "B1", "mean": 0.19, "tensor": [[0.18, 0, -0.03], [0, 0.31, 0], [0.01, 0, 0.09]]}, {"site": "B2", "mean": -0.01, "tensor": [[-0.04, 0, 0], [0, 0.05, 0], [-0.02, 0, -0.02]]}, {"site": "N", "mean": -0.78, "tensor": [[-1.07, 0, -0.02], [0, -0.56, 0], [-0.03, 0, -0.73]]}, {"site": "H1", "mean": -0.34, "tensor": [[-0.53, 0, -0.1], [0, -0.2, 0], [-0.21, 0, -0.29]]}, {"site": "H2", "mean": -0.35, "tensor": [[-0.17, 0, -0.19], [0, -0.28, 0], [-0.13, 0, -0.61]]}, {"site": "H3", "mean": -0.3, "tensor": [[-0.45, 0, 0.17], [0, -0.22, 0], [0.14, 0, -0.25]]}, {"site": "H4", "mean": 0.28, "tensor": [[0.22, 0, 0.02], [0, 0.25, 0], [0.1, 0, 0.36]]}, {"site": "H5", "mean": -0.35, "tensor": [[-0.28, 0, -0.01], [0, -0.28, 0], [-0.04, 0, -0.5]]}, {"site": "H6", "mean": -0.31, "tensor": [[-0.27, 0.13, 0.02], [0.16, -0.48, -0.07], [0.02, -0.04, -0.17]]}, {"site": "H7", "mean": 0.26, "tensor": [[0.27, -0.07, -0.04], [-0.09, 0.19, -0.02], [0, 0, 0.32]]}, {"site": "H8", "mean": -0.37, "tensor": [[-0.24, -0.15, 0.03], [-0.18, -0.54, -0.11], [0.02, -0.08, -0.34]]}], "infrared_active_frequencies_cm-1": [49, 73, 99, 117, 130, 134, 140, 150, 169, 181, 189, 202, 209, 225, 227, 234, 248, 253, 283, 308, 377, 379, 380, 422, 423, 426, 474, 488, 489, 1074, 1075, 1109, 1110, 1115, 1126, 1132, 1132, 1146, 1162, 1172, 1181, 1234, 1236, 1253, 1273, 1274, 1274, 1626, 1642, 1642, 2333, 2335, 2347, 2347, 2348, 2390, 2396, 2397, 2404, 2409, 2410, 2431, 2441, 2448, 3446, 3446, 3563, 3563, 3573], "permittivity_that_each_adds": [0.02, 0.04, 0.12, 0.02, 0.05, 0.14, 0.78, 0.25, 0.69, 0.12, 0.2, 0.26, 0.05, 0.03, 0.03, 0.3, 0.02, 0.01, 0.0, 0.0, 0.0, 0.01, 0.0, 0.05, 0.0, 0.0, 0.06, 0.0, 0.0, 0.0, 0.0, 0.0, 0.0, 0.01, 0.0, 0.0, 0.0, 0.02, 0.0, 0.01, 0.0, 0.0, 0.0, 0.0, 0.0, 0.0, 0.0, 0.0, 0.0, 0.0, 0.0, 0.0, 0.0, 0.01, 0.0, 0.01, 0.0, 0.01, 0.0, 0.01, 0.0, 0.01, 0.0, 0.0, 0.0, 0.0, 0.0, 0.0, 0.0], "other_optical_frequencies_cm-1": [38, 44, 47, 54, 75, 80, 81, 93, 95, 97, 109, 114, 115, 116, 125, 169, 180, 180, 188, 197, 204, 204, 208, 213, 214, 220, 224, 232, 245, 247, 248, 252, 255, 283, 304, 306, 306, 324, 327, 370, 372, 377, 420, 424, 424, 425, 426, 452, 471, 487, 488, 488, 1074, 1075, 1108, 1109, 1116, 1116, 1116, 1125, 1126, 1127, 1128, 1128, 1167, 1167, 1176, 1183, 1235, 1235, 1254, 1266, 1267, 1272, 1273, 1273, 1278, 1279, 1626, 1642, 1643, 1651, 1653, 2333, 2336, 2347, 2347, 2348, 2349, 2350, 2387, 2389, 2392, 2398, 2409, 2417, 2430, 2430, 2430, 2438, 2441, 3448, 3448, 3561, 3561, 3573, 3573, 3573], "highest_polar_longitudinal_frequency_cm-1": 3574}, "ground_state": {"method": "r²SCAN", "program": "dft", "energy_above_hull_meV_per_atom": 0, "magnetic_order": "none"}, "notes_on_the_results": {"notes": ["Of the 3.38 that the ions add to the mean permittivity, 0.78 comes from the vibration at 140 cm⁻¹ (kinetic energy 48% B, 27% H, 15% N and 10% Ba), 0.69 from that at 169 cm⁻¹ (58% B and 33% H) and 0.30 from that at 234 cm⁻¹ (49% B, 24% H and 19% N). The lowest vibration that adds 0.1 or more is at 99 cm⁻¹ (44% N, 41% H and 11% Ba), and adds 0.12. The polar vibrations' mean frequency, weighted by what each adds and taken over inverse squares, is 163 cm⁻¹. That leaves out those under 99 cm⁻¹, which together add only 0.06.", "The lowest optical vibration's kinetic energy is 83% Ba, and the highest one's 92% H.", "The structure's symmetry forbids piezoelectricity.", "The remaining notes are on the crystal's structure and ground state.", "Its volume ends 5% smaller than in the measured structure from which it began, which is beyond the usual error.", "The crystal's relaxation began in space group P2_12_12_1 with 60 atoms in the primitive cell, and ended within 0.03 Å of the higher symmetry of space group Pnma."], "on_the_method": {"known_error": "In our tests against measurements, in r²SCAN, electronic permittivities of main-group and closed-shell compounds were typically 4% too high (65 crystals), and static ones under 20 were 4% off (85, mostly measured at room temperature), but no tested crystal was molecular or hydrogen-bonded."}}, "run_times": {"this_property": ["r²SCAN DFPT Γ-point phonons, permittivity and Born charges with their ground state (60 atoms, 16 k-points, further k-points of its own for the field's response): 2.9 min on 16 vCPUs (Intel Xeon)."]}}